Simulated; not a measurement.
{"formula": "Ag4Cl6F", "space_group": "C2", "property": "relaxed structure and formation energy", "method": {"name": "r²SCAN+rVV10", "program": "dft"}, "notes": ["A learned potential took the relaxation's first steps, and DFT finished it. No distortion of lower symmetry was looked for, except any that an order of spins or orbitals brings, so the crystal may be unstable against one.", "The hull is built from a list of measured and predicted phases of these elements, in the same method. Most of those were relaxed by a learned potential and then loosely by DFT, which in a few left the potential's cell as it was.", "In our tests the cohesive energies of 22 transition metals missed by 0.4 eV per atom on average, and a compound carries its elements' errors in proportion.", "The states at the Fermi level are averaged over about 0.1 eV.", "A label such as Ag1 counts that element's sites, in the structure's order.", "The formation energy is relative to fcc Ag, Cl₂ molecules and F₂ molecules.", "Our list of phases has no other structure of this formula, so none was compared."], "caution": "Some of these results are doubtful; see the notes after them.", "values": {"formation_energy_eV_per_atom": -0.657, "energy_above_hull_meV_per_atom": 56, "cohesive_energy_eV_per_atom": 2.61, "band_gap_eV": 0.0, "states_at_fermi_level_per_eV_per_atom": 0.52, "unenhanced_sommerfeld_coefficient_mJ_per_K2_per_mol_of_atoms": 1.22, "density_g_per_cm3": 4.3, "volume_Å3_per_atom": 23.29, "magnetic_order": "none", "dimensions_of_bonding": 3, "is_polar": true, "nearest_neighbours_Å": {"Ag–F": 2.11, "Ag–Cl": 2.36}, "neighbours": {"Ag1": "1 F at 2.11 Å and 5 Cl (1 at 2.36, 2 at 2.54 and 2 at 3.09 Å)", "Ag2": "5 Cl (2 at 2.43, 2 at 2.61 and 1 at 2.79 Å)", "Ag3": "1 F at 2.28 Å and 4 Cl at 2.43 to 2.59 Å [distorted AgFCl₄ square pyramid]", "Cl1": "3 Ag (1 at 2.36 and 2 at 2.59 Å)", "Cl2": "3 Ag (2 at 2.44 and 1 at 2.79 Å, the nearest two 144° apart)", "Cl3": "3 Ag (2 at 2.43 and 1 at 3.09 Å, the nearest two 134° apart)", "Cl4": "3 Ag (1 at 2.48, 1 at 2.54 and 1 at 2.61 Å)", "F": "3 Ag (1 at 2.11 and 2 at 2.28 Å)"}, "shortest_distances_of_other_pairs_Å": {"Ag–Ag": 3.72}, "lowest_mixture_of_other_formulas": [{"formula": "Ag3Cl5", "space_group": "C2/m", "share_of_atoms": 0.849, "formation_energy_eV_per_atom": -0.621, "structure_is_by_analogy": true}, {"formula": "AgF2", "space_group": "Pbca", "share_of_atoms": 0.136, "formation_energy_eV_per_atom": -1.343, "structure_is_from": "the Materials Project"}, {"formula": "Cl2", "space_group": "Cmce", "share_of_atoms": 0.015, "formation_energy_eV_per_atom": -0.207, "structure_is_from": "the Materials Project"}], "energy_above_that_mixture_meV_per_atom": 56}, "structure": {"cell": {"a": 11.261, "b": 7.597, "c": 8.087, "beta": 132.21}, "sites": [["Ag", "2a", 0, 0, 0], ["Ag", "2b", 0, 0.583, 0.5], ["Ag", "4c", 0.223, 0.5485, 0.207], ["Cl", "2a", 0, 0.3106, 0], ["Cl", "2b", 0, 0.9504, 0.5], ["Cl", "4c", 0.2144, 0.5704, 0.4982], ["Cl", "4c", 0.2389, 0.5052, 0.9184], ["F", "2a", 0, 0.7228, 0]], "relaxed_in": "r²SCAN+rVV10", "before_relaxation": {"source": "a calculated one from the Alexandria database", "space_group": "C2", "cell": {"a": 11.34, "b": 8.01, "c": 8.274, "beta": 132.54}, "sites": [["Ag", "2a", 0, 0, 0], ["Ag", "2b", 0, 0.576, 0.5], ["Ag", "4c", 0.2189, 0.5413, 0.2047], ["Cl", "2a", 0, 0.3035, 0], ["Cl", "2b", 0, 0.941, 0.5], ["Cl", "4c", 0.2137, 0.5585, 0.4978], ["Cl", "4c", 0.236, 0.5145, 0.917], ["F", "2a", 0, 0.727, 0]]}}, "notes_on_the_results": {"notes": ["Through its 5 Cl and 1 F, Ag1 shares edges with 2 Ag, and corners with 8 Ag (Ag–F/Cl–Ag 124 to 134°). Through its 5 Cl, Ag2 shares edges with 2 Ag, and corners with 6 Ag (Ag–Cl–Ag 108 to 134°). Through its 4 Cl and 1 F, Ag3 shares an edge with 1 Ag, and corners with 8 Ag (Ag–F/Cl–Ag 108 to 144°).", "The relaxed crystal is itself among the listed phases, one from Alexandria.", "No lower state came from starting with parallel or opposed spins. The first, coarse run had moments, which died in the relaxation.", "By the formula's charges, there are holes on its Ag or its anions, which r²SCAN+rVV10 may spread too far. So the real crystal may have moments or a gap, as most other salts with such holes do in our calculations."], "on_the_method": {"known_error": "On compounds with a large volume per atom in our tests, it missed measured formation enthalpies by 0.06 eV per atom and volumes by 1.7% on average. Its competing phases and elements may have used any of our builds. Put on one zero, their energies agreed within 0.13 meV per atom in nine of ten, but about one magnetic run in fifty ended in another state."}}, "run_times": {"relaxation_and_ground_state": ["The learned potential PET-MAD, first guess at the structure, which DFT may not use (11 atoms): 15 s on 4 vCPUs (AMD EPYC).", "r²SCAN+rVV10 single point, 4 runs (11 atoms): from 19 s (100 k-points, light settings) to 54 s (32 k-points, spin-polarised) on 4 vCPUs (Intel Xeon), summing to 1.9 min.", "r²SCAN+rVV10 single point, 13 runs: from 6 s (11 atoms, 72 k-points, spin-polarised, light settings) to 47 s (22 atoms, 50 k-points, spin-polarised, light settings) on 16 vCPUs, summing to 4.9 min.", "r²SCAN+rVV10 relaxation, 2 runs (11 atoms, 180 k-points, spin-polarised, 7 steps): 34 to 80 s each on 16 vCPUs.", "r²SCAN+rVV10 single point with band energies (11 atoms, 180 k-points, bands at 216 k-points): 32 s on 16 vCPUs (Intel Xeon).", "Together these used 2.1 vCPU-hours."]}}